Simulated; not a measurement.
{"formula": "C6H20N4Si", "space_group": "P-1", "property": "refractive index and optical absorption", "method": {"name": "r²SCAN+rVV10 by independent particles, moved to HSE06's gap, without excitons, local fields, phonons or spin–orbit coupling", "program": "dft", "known_error": "In our tests on three crystals of molecules or rare-gas atoms the refractive index was 6 to 9% too high, partly because their relaxed cells are denser than the measured ones."}, "notes": ["The onsets rest on HSE06's gap, which is too narrow in such crystals, and leave out excitons, which lower a real edge and so take back much of that error, or reverse it. In our two tests, that gap lay 0.3 and 0.4 eV above the measured edge of absorption.", "The remaining notes are on the crystal's structure and ground state.", "In a crystal of molecules, the gap in r²SCAN+rVV10 was typically 35 to 45% narrower than by G₀W₀ in our tests."], "structure": {"cell": {"a": 8.133, "b": 8.433, "c": 8.528, "alpha": 116.74, "beta": 98.01, "gamma": 89.83}, "sites": [["N", "2i", 0.1118, 0.2788, 0.1651], ["N", "2i", 0.1953, 0.7367, 0.0731], ["N", "2i", 0.2247, 0.9164, 0.2067], ["N", "2i", 0.2336, 0.4021, 0.1705], ["H", "2i", 0.0071, 0.9179, 0.3107], ["H", "2i", 0.0756, 0.4059, 0.586], ["H", "2i", 0.0726, 0.3683, 0.7735], ["H", "2i", 0.1587, 0.1724, 0.179], ["H", "2i", 0.1412, 0.8126, 0.6559], ["H", "2i", 0.1636, 0.0855, 0.4562], ["H", "2i", 0.1668, 0.9805, 0.8778], ["H", "2i", 0.1843, 0.8611, 0.4186], ["H", "2i", 0.2063, 0.6442, 0.12], ["H", "2i", 0.2632, 0.4274, 0.7292], ["H", "2i", 0.2461, 0.56, 0.4444], ["H", "2i", 0.2738, 0.2458, 0.9089], ["H", "2i", 0.3272, 0.8356, 0.8018], ["H", "2i", 0.3956, 0.3968, 0.3854], ["H", "2i", 0.4081, 0.2084, 0.0707], ["H", "2i", 0.4251, 0.0982, 0.3667], ["H", "2i", 0.4392, 0.4054, 0.0484], ["H", "2i", 0.4208, 0.5896, 0.3534], ["H", "2i", 0.4611, 0.8737, 0.3198], ["H", "2i", 0.4617, 0.9435, 0.1516], ["Si", "2i", 0.0977, 0.6899, 0.8626], ["C", "2i", 0.1306, 0.4506, 0.7248], ["C", "2i", 0.1405, 0.9464, 0.3562], ["C", "2i", 0.1924, 0.8435, 0.7926], ["C", "2i", 0.3291, 0.492, 0.3483], ["C", "2i", 0.3444, 0.3106, 0.0425], ["C", "2i", 0.4028, 0.9598, 0.2644]], "relaxed_in": "r²SCAN+rVV10", "starting_structure": "a measured one from the Crystallography Open Database"}, "values": {"refractive_index_at_long_wavelengths": 1.57, "electronic_permittivity": 2.47, "refractive_index_at_589_nm": 1.59, "refractive_index_at_589_nm_by_polarisation": {"at 34° from c": 1.57, "at 46° from a": 1.59, "at 34° from b": 1.6}, "birefringence_at_long_wavelengths": 0.024, "birefringence_at_589_nm": 0.025, "abbe_number": 56, "onset_of_direct_absorption_at_1_per_μm_eV": 5.61, "onset_above_band_gap_eV": 0.48, "onset_of_direct_absorption_at_10_per_μm_eV": 6.75, "direct_absorption_at_589_nm_per_μm": 0, "efficiency_of_an_ideal_solar_cell_0.5_μm_thick_by_direct_absorption_percent": 0.0}, "ground_state": {"method": "r²SCAN+rVV10", "program": "dft", "energy_above_hull_meV_per_atom": 201, "magnetic_order": "none"}, "notes_on_the_results": {"notes": ["Every transition is moved up by 1.04 eV, which makes the least direct gap 5.27 eV, as in HSE06. The band gap in HSE06 is 5.13 eV, and without phonons nothing is absorbed between the two.", "The transition across r²SCAN+rVV10's least direct gap, at Γ, is forbidden or nearly so: its Kane energy 2|p|²/m is under 0.01 eV. The first transition at that point whose mean Kane energy is 1 eV or more lies 2.37 eV higher.", "Direct absorption that is under 1 per μm, but can still matter in a thick piece, begins at the least direct gap of 5.27 eV.", "Some polarisation reaches 1 per μm at 5.52 eV, and at 6.17 eV all of them do, a spread of 0.65 eV. The first polarisation lies at 51° from a and the last at 35° from c, 87° apart.", "The remaining notes are on the crystal's structure and ground state.", "Its volume ends 6% smaller than in the measured structure from which it began. The calculation leaves out thermal and zero-point expansion."]}, "run_times": {"this_property": ["HSE06 single point with band energies (62 atoms, 18 k-points, bands at 7 k-points): 47 s on 32 vCPUs (Intel Xeon).", "r²SCAN+rVV10 single point with independent-particle optics (62 atoms, 48 k-points, 204 bands, k·p interpolation between the k-points): 51 s on 16 vCPUs (AMD EPYC).", "r²SCAN+rVV10 single point with independent-particle optics (62 atoms, 48 k-points, 1 k-point for the optics, 89 empty bands): 24 s on 16 vCPUs (AMD EPYC).", "Together these used 45 vCPU-minutes."]}}